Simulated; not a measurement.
{"material": "ScCd3", "space_group": "P6_3/mmc (194)", "method": "Plane-wave PAW DFT in our DFT code, on a perfect, fully ordered crystal, which may really be disordered, or stable only at another pressure or temperature. The main method, r²SCAN, relaxed it at 0 K within its space group, and searched its primitive cell for a lower electronic or magnetic state. Its Fermi surface is in r²SCAN, PBEsol, LAK (the meta-GGA of Lebeda, Aschebrock and Kümmel), HSE06 and r²SCAN with spin–orbit coupling, all from that structure and any moments, with no further search. Spin–orbit coupling is left out unless it's named. The interpolated bands were cut into sheets at a row of energies, for a thermal mean at 295 K, and Chambers's formula was summed over the electrons' semiclassical orbits on them, without magnetic breakdown. Except in any section on phonons, the scattering isn't calculated. Every state is assumed to have either the same mean free path λ or the same relaxation time, whose size then cancels from the weak-field Hall coefficient. In r²SCAN with spin–orbit coupling the sheets are the program's coarser ones, since the run with the usual ones failed. The Hall tensors for assumed scattering in r²SCAN with spin–orbit coupling, at 295 K, and any bands' parts of them, come instead from further runs, in which our own code summed the weak-field limit of Chambers's formula over the sheets' triangles, with no orbits. Those sheets were cut at the usual accuracy, though in r²SCAN with spin–orbit coupling without the program's optional refinement.", "definitions": "The Hall tensor R is that of E = (R B) × J, and is negative for electrons. Its mean is a third of its trace. The Hall density is 1/|eR|, from that mean, and counts the carriers only for a single round pocket. ρλ is the resistivity times an equal path, and its mean is that of the mean conductivity. The Hall mobility is the size of the mean R over the mean resistivity, so in an anisotropic metal it mixes directions. It's left out where the anisotropy is extreme, or puts it above the mobility for every choice of axes. The ballistic conductance is per area of the named plane. x lies along a, y in the plane of a and b, and z at right angles to both.", "tests": "Our tests, as shares of a Hall tensor's largest component (or of 0.5e-10 m³/C, if that is more), for assumed scattering: in the main method, finer meshes and sheets moved about 4,000 metals' tensors at 0 K by a median 0.3%, about one in 100 by over 10%, and the worst by 56%. Our own sum over the triangles stands in for the orbits where the usual sheets failed, where ρλ differs over tenfold between directions, or where the tensors at 0 and 295 K lie very far apart. In PBEsol, VASP with BoltzTraP2 repeated 131 cells of up to 8 atoms within a median 2.5% for equal paths and 5% for equal times, though a tenth were over about 20% off, and the worst 73%. The finer settings moved the mean transverse magnetoresistance at 100 T nm by a median 0.3% of itself and up to 20%, where it's over 0.001%. HSE06's k-mesh is twice as coarse as the others', and neither it nor the phonons' meshes were tested.", "lab_check": "Our Hall coefficients missed their lab check, which was fixed beforehand for equal paths. In 15 nonmagnetic compounds at room temperature, two of them silicides and none an aluminide, the main method's differed from the measured ones by a median 59%, with one sign wrong, and 5 of 14 elements' signs were wrong too. For equal times the compounds' differed by 57%, with no sign wrong. With the phonons' own scattering they differed by 39%, with no sign wrong, in the 14 that gave a value. Most of the measurements are of films or were read off figures, and three doubtful ones were left out. Other studies of three of our worst misses, which we looked for only afterwards, differ from those used by up to tenfold and lie nearer to ours, so these figures may overstate our errors up to twofold.", "series": ["The Cd–Sc system: Hall coefficients"], "doubts": ["Some of these results are doubtful; see the notes after them."], "with_the_phonons'_scattering": "Its phonons weren't calculated, so its stability is unchecked too.", "Hall_coefficient_at_295_K_for_assumed_scattering_1e-10_m3_C": {"r²SCAN": {"equal_mean_free_paths": {"field along a": -1.49, "field along c": 6.71, "mean": 1.25}, "equal_relaxation_times": {"field along a": -0.785, "field along c": 0.584, "mean": -0.328}}, "PBEsol": {"equal_mean_free_paths": {"field along a": -1.41, "field along c": 6.59, "mean": 1.26}, "equal_relaxation_times": {"field along a": -0.735, "field along c": 0.891, "mean": -0.193}}, "LAK": {"equal_mean_free_paths": {"field along a": -1.5, "field along c": 6.95, "mean": 1.32}, "equal_relaxation_times": {"field along a": -0.717, "field along c": 0.534, "mean": -0.3}}, "HSE06": {"equal_mean_free_paths": {"field along a": -1.66, "field along c": 6.66, "mean": 1.11}, "equal_relaxation_times": {"field along a": -1.04, "field along c": 0.469, "mean": -0.538}}, "r²SCAN with spin–orbit coupling": {"equal_mean_free_paths": {"field along a": -1.6, "field along c": 6.67, "mean": 1.16}, "equal_relaxation_times": {"field along a": -0.848, "field along c": 0.393, "mean": -0.434}}}, "its_mean_for_equal_paths": {"sign": "All 5 methods with a value have it positive, though they share that assumption.", "range_across_methods_1e-10_m3_C": 0.21, "as_percent_of_their_mean_size": 17.0, "equal_times_give_the_opposite_sign_in": ["r²SCAN", "PBEsol", "LAK", "HSE06", "r²SCAN with spin–orbit coupling"]}, "by_band_in_r²SCAN_for_equal_paths": {"about": "The bands near the Fermi level, upwards in energy, but for those with next to no part. Two that a screw axis sticks together on a face of the zone count as one.", "bands": [{"percent_of_the_conductivity": 1.6, "part_of_the_mean_Hall_coefficient_1e-10_m3_C": 0.448}, {"percent_of_the_conductivity": 83.3, "part_of_the_mean_Hall_coefficient_1e-10_m3_C": 2.16}, {"percent_of_the_conductivity": 15.1, "part_of_the_mean_Hall_coefficient_1e-10_m3_C": -1.37}]}, "magnetoresistance": {"about": "The rise of the resistivity in a field, in % and to no finer than 0.001, for equal paths. It depends only on the field times the path. A mean is over fields and currents along x, y and z. These values have no lab check.", "transverse_mean": {"r²SCAN": {"100 T nm": 1.7, "1000 T nm": 57.0}, "PBEsol": {"100 T nm": 1.7, "1000 T nm": 57.0}, "LAK": {"100 T nm": 1.7, "1000 T nm": 57.0}, "HSE06": {"100 T nm": 1.6, "1000 T nm": 56.0}, "r²SCAN with spin–orbit coupling": {"100 T nm": 1.9, "1000 T nm": 60.0}}, "longitudinal_mean": {"r²SCAN": {"100 T nm": 0.57, "1000 T nm": 14.0}, "PBEsol": {"100 T nm": 0.62, "1000 T nm": 14.0}, "LAK": {"100 T nm": 0.57, "1000 T nm": 14.0}, "HSE06": {"100 T nm": 0.56, "1000 T nm": 14.0}, "r²SCAN with spin–orbit coupling": {"100 T nm": 0.52, "1000 T nm": 12.0}}, "in_r²SCAN_at_100_T_nm": {"field along x": {"current along x": 0.79, "current along y": 1.9, "current along z": 0.98}, "field along y": {"current along x": 1.9, "current along y": 0.72, "current along z": 0.97}, "field along z": {"current along x": 2.2, "current along y": 2.2, "current along z": 0.21}}}, "Fermi_surface": {"r²SCAN": {"rho_lambda_1e-16_ohm_m2": {"along a": 15.0, "along c": 13.1, "mean": 14.3}, "mean_speed_1e5_m_s": 5.88, "ballistic_conductance_1e15_S_m2": {"(0001)": 0.539, "(10-10)": 0.5, "(11-20)": 0.51, "(10-11)": 0.536}}, "PBEsol": {"rho_lambda_1e-16_ohm_m2": {"along a": 14.6, "along c": 13.1, "mean": 14.0}, "mean_speed_1e5_m_s": 5.5, "ballistic_conductance_1e15_S_m2": {"(0001)": 0.543, "(10-10)": 0.514, "(11-20)": 0.524, "(10-11)": 0.544}}, "LAK": {"rho_lambda_1e-16_ohm_m2": {"along a": 15.4, "along c": 13.2, "mean": 14.6}, "mean_speed_1e5_m_s": 5.92, "ballistic_conductance_1e15_S_m2": {"(0001)": 0.533, "(10-10)": 0.49, "(11-20)": 0.499, "(10-11)": 0.528}}, "HSE06": {"rho_lambda_1e-16_ohm_m2": {"along a": 15.7, "along c": 13.0, "mean": 14.7}, "mean_speed_1e5_m_s": 6.87, "ballistic_conductance_1e15_S_m2": {"(0001)": 0.537, "(10-10)": 0.481, "(11-20)": 0.49, "(10-11)": 0.526}}, "r²SCAN with spin–orbit coupling": {"rho_lambda_1e-16_ohm_m2": {"along a": 15.2, "along c": 13.2, "mean": 14.5}, "mean_speed_1e5_m_s": 5.8, "ballistic_conductance_1e15_S_m2": {"(0001)": 0.532, "(10-10)": 0.495, "(11-20)": 0.504, "(10-11)": 0.532}}}, "at_0_K": {"Hall_coefficient_1e-10_m3_C": {"r²SCAN": {"equal_mean_free_paths": {"field along a": -1.56, "field along c": 6.81, "mean": 1.23}, "equal_relaxation_times": {"field along a": -0.787, "field along c": 0.65, "mean": -0.308}}}, "largest_change_of_a_component_with_finer_meshes_and_sheets_in_r²SCAN": {"equal_mean_free_paths": {"1e-10_m3_C": 0.01, "percent_of_the_largest_component": 0.1}, "equal_relaxation_times": {"1e-10_m3_C": 0.003, "percent_of_the_largest_component": 0.4}}}, "second_code": {"method": "VASP 6.6.1's PBEsol bands on the same structure, interpolated by BoltzTraP2 and summed at 295 K by our own code. That interpolation converges slowly where bands cross, so its values on a coarser mesh are given too.", "Hall_coefficient_1e-10_m3_C_from_2052_distinct_k_points": {"equal_mean_free_paths": {"field along a": -1.59, "field along c": 6.66, "mean": 1.16}, "equal_relaxation_times": {"field along a": -0.778, "field along c": 0.78, "mean": -0.259}}, "Hall_coefficient_1e-10_m3_C_from_975_distinct_k_points": {"equal_mean_free_paths": {"field along a": -1.43, "field along c": 6.66, "mean": 1.27}, "equal_relaxation_times": {"field along a": -0.689, "field along c": 0.472, "mean": -0.302}}, "largest_difference_from_dft's_PBEsol_as_percent_of_its_largest_component": {"equal_mean_free_paths": 2.7, "equal_relaxation_times": 12.0}}, "copper_calculated_likewise": {"Hall_coefficient_at_295_K_1e-10_m3_C": {"with_the_phonons'_scattering": {"r²SCAN": -0.399, "PBEsol": -0.389, "RPBE": -0.477}, "equal_mean_free_paths": {"r²SCAN": -0.357, "PBEsol": -0.358, "LAK": -0.35, "HSE06": -0.375}, "equal_relaxation_times": {"r²SCAN": -0.452, "PBEsol": -0.453, "LAK": -0.444, "HSE06": -0.472}}, "transverse_magnetoresistance_at_100_T_nm_percent": {"r²SCAN": 0.027, "PBEsol": 0.027, "LAK": 0.027, "HSE06": 0.028}}, "structure_in_r²SCAN": {"conventional_cell": {"lengths_A": [6.3382, 6.3382, 4.8524], "angles_deg": [90.0, 90.0, 120.0]}, "primitive_vectors_A": [[6.3382, 0.0, 0.0], [-3.1691, 5.4891, 0.0], [0.0, 0.0, 4.8524]], "fractional_sites": [["Sc", 0.3333, 0.6667, 0.25], ["Sc", 0.6667, 0.3333, 0.75], ["Cd", 0.8338, 0.6675, 0.25], ["Cd", 0.3325, 0.1662, 0.25], ["Cd", 0.8338, 0.1662, 0.25], ["Cd", 0.1662, 0.3325, 0.75], ["Cd", 0.6675, 0.8338, 0.75], ["Cd", 0.1662, 0.8338, 0.75]]}, "notes_on_the_results": {"doubts": ["In HSE06 the program warned of a possible lower state, with a gap or unpaired spins, though true metals can get that warning too. None was searched for.", "The mean Hall coefficient's sign depends on the scattering: r²SCAN's for equal paths is the opposite of that for equal times, and so may be wrong."]}, "run_times": ["r²SCAN relaxation of the crystal, with a search for lower electronic states, in our DFT code (8 atoms): 98 s on 32 vCPUs (AMD EPYC 9755).", "r²SCAN Fermi sheets at 295 K, with their orbits in a magnetic field, in our DFT code (8 atoms): 195 s on 16 vCPUs (AMD EPYC).", "r²SCAN Fermi sheets at 0 K, with their orbits in a magnetic field, in our DFT code, 2 runs (8 atoms): 45 to 73 s each on 16 vCPUs (Intel Xeon).", "PBEsol Fermi sheets at 295 K, with their orbits in a magnetic field, in our DFT code (8 atoms): 180 s on 16 vCPUs (Intel Xeon).", "LAK Fermi sheets at 295 K, with their orbits in a magnetic field, in our DFT code (8 atoms): 131 s on 16 vCPUs (AMD EPYC).", "HSE06 Fermi sheets at 295 K, with their orbits in a magnetic field, in our DFT code (8 atoms): 253 s on 16 vCPUs (Intel Xeon).", "r²SCAN with spin–orbit coupling Fermi sheets at 295 K, with their orbits in a magnetic field, in our DFT code, in which at least one calculation stopped for want of memory: 90 s on 16 vCPUs (AMD EPYC).", "r²SCAN with spin–orbit coupling Fermi sheets at 295 K, with their orbits in a magnetic field, in our DFT code (8 atoms): 74 s on 16 vCPUs (Intel Xeon).", "r²SCAN with spin–orbit coupling Fermi sheets at 295 K, for the sum over their triangles, in our DFT code (8 atoms): 104 s on 16 vCPUs (AMD EPYC)."]}